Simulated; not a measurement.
{"formula": "Nb3Ir4Ga", "space_group": "P4/mmm", "property": "optical response and colour of a metal", "method": {"name": "r²SCAN", "program": "dft", "known_error": "In our tests on 21 metals, its reflectance near 633 nm missed the measured one by 4 percentage points in the median, but by 19 to 28 in copper, TiN and AuAl₂, and in an earlier test by 38 in VN."}, "notes": ["The spectrum is that of independent particles, without local fields or spin–orbit coupling. The free electrons' damping isn't calculated, but taken as 0.1 eV. The transitions between bands are smeared by 0.1 eV, and their lifetimes, which would smooth peaks and dips, are left out.", "A reflectance is a flat surface's at normal incidence, and the colour is that of its mirror reflection in daylight. They and ε are means over polarisations. The film is free-standing and has that mean ε, and the sunlight is AM1.5G. The sphere is far smaller than the wavelength, and a value for a range is a mean over photon energy.", "The lowest plasmon is taken as the first energy at which ε₁ rises through zero with an ε₂ under 2, or under 5 if that zero is sharp."], "structure": {"cell": {"a": 2.88, "c": 14.783}, "sites": [["Nb", "1a", 0, 0, 0], ["Nb", "2g", 0, 0, 0.2602], ["Ir", "2h", 0.5, 0.5, 0.1292], ["Ir", "2h", 0.5, 0.5, 0.3895], ["Ga", "1b", 0, 0, 0.5]], "relaxed_in": "r²SCAN", "starting_structure": "a calculated one from the Alexandria database"}, "values": {"unscreened_plasma_energy_of_free_electrons_eV": 6.55, "least_unscreened_plasma_energy_over_polarisations_eV": 5.36, "polarisation_of_plasmon_and_onset": "across c", "lowest_plasmon_eV": null, "interband_onset_eV": null, "reflectance_percent": {"450 nm": 56, "550 nm": 57, "633 nm": 52, "650 nm": 51}, "permittivity_at_633_nm": {"ε1": 14, "ε2": 24}, "interband_ε2": {"0.5 eV": 46, "0.75 eV": 29, "1 eV": 18, "1.25 eV": 11, "1.5 eV": 12, "2 eV": 25, "3 eV": 24, "5 eV": 14}, "colour_CIELAB": {"L*": 80, "a*": -3, "b*": -1, "C*": 3}, "sunlight_absorbed_by_an_opaque_piece_percent": 39, "daylight_through_a_10_nm_film_percent": 14, "width_of_hyperbolic_range_eV": 0.0, "absorption_of_a_small_sphere_in_water_um2_per_um3": {"400 to 700 nm": 8.9, "700 to 1350 nm": 6.5}, "mean_interband_ε2_from_800_to_2500_nm": 21}, "ground_state": {"method": "r²SCAN", "program": "dft", "energy_above_hull_meV_per_atom": 35, "magnetic_order": "none"}, "notes_on_the_results": {"notes": ["The free electrons' plasma energy is 6.55 eV (7.1 across c and 5.4 along c). The plasmon is given for light polarised across c, where the crystal conducts best. That polarisation's ε₁ first rises through zero at 1.41 eV, but with an ε₂ of 11 that is too damped to count as a plasmon. That polarisation has no plasmon up to 24 eV.", "Up to 8 eV, the mean ε₂ of the transitions between bands has a local peak of 31 at 2.3 eV. For light polarised across c, the ε₂ of the transitions between bands is already over 1 at 0.3 eV, the lowest energy that is looked at, so no onset is given.", "Between 0.5 and 5 eV, a small sphere of it in water absorbs with its most prominent peak at 1.37 eV, where its cross-section for each volume is 12 μm² per μm³ and ε is −2.3 + 11i for the polarisation that absorbs most. By 5 eV that cross-section has risen further, to 40. The sphere's plasmon needs ε₁ near −3.5 and a small ε₂.", "From 3.30 eV to 4.69 eV, ε₁ is negative for one polarisation and positive for another. But to count as hyperbolic it has to be larger in size than ε₂ in both, and no such range is 0.05 eV wide. Within that stretch it comes nearest at 3.75 eV, where ε is −3.4 + 19i across c and 3.2 + 18i along c."]}, "run_times": {"this_property": ["r²SCAN single point with independent-particle optics (8 atoms, 484 k-points, 242-point k-mesh for the optics, 136 bands, k·p interpolation between the k-points): 96 s on 4 vCPUs (AMD EPYC)."]}}